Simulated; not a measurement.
{"material": "amorphous Ti₀.₆Tb₀.₄O₁.₈ on GaN", "family": "amorphous insulators on GaN and silicon carbide", "design": {"channel": "GaN", "host": "Ti", "guest": "Tb", "share": 0.4, "nitrogen": 0}, "what": "one periodic stack of amorphous Ti₀.₆Tb₀.₄O₁.₈ and GaN(0001), with two interfaces", "formula": "Ga120Tb16Ti24H18N120O81", "method": "Quenched from the melt with the learned potential PET-MAD, and partly relaxed in r²SCAN (our DFT code) with the channel's inner planes held. The barriers use this stack's line-up, HSE06 edges for the channel, and dielectric-dependent PBE0 edges for the vibrating glass. The channel is two mirrored halves, whose backs are capped with hydrogen and face each other across a gap.", "check_against_measurements": {"summary": "Barriers for holes were compared with 18 photoemission values from three groups, mostly of simple oxides on GaN. A change of insulator within one group's values was 0.63 eV off, against 1.03 eV for predicting no change, but among the metal oxides alone it was hardly better than predicting no change. Barriers for electrons failed the same check (1.6 eV off, no better than no change), and oxynitrides, the interface's own dipole and the other properties are unchecked.", "properties": {"barrier for holes": {"bar": "missed, with an error in a change of 0.63 eV, where 0.5 was allowed and predicting no change gives 1.03", "least_change_taken_as_resolved": "0.65 eV"}}, "failed": {"barrier for electrons": "an error in a change of 1.63 eV, against a bar of 0.50 and 1.60 for predicting no change"}}, "known_limit": "Against 12 measured cases on GaN and SiC, ten of this method's conduction edges were within about 0.8 eV, as often high as low. MgO's was about 3 eV too low, and that of an oxide of Al and Ti 1.5 eV too high. So a change in the barrier for electrons between insulators was no better than predicting none. Where our DFT code holds a lanthanide's 4f shell in the core, it uses pslibrary's PAW files with an added f projector. That projector was set by agreement with VASP, so a repeat in VASP isn't wholly independent.", "caveats": ["The learned potential treated Tb as Y. DFT has Tb with its 4f shell in the core, so the edges leave out any 4f levels.", "By our own rule, a cell is partly crystallised if its cations' strongest Bragg peak is over half a perfect crystal's. Glassy ones have 0.15 to 0.4 of it, and some lie between.", "The hybrid's gaps of these glasses can miss those of real films by about 2 eV either way. Silica's is 9.9 eV against a measured 8.9 (Afanas'ev and Stesmans, 2000), and MgO's barriers on GaN are 2.3 eV for holes and 0.1 for electrons, against a measured 1.2 and 2.8 (Supardan and colleagues, 2019)."], "against_photoemission": "This very pair wasn't compared. In the check's TiO₂ on GaN, the insulator's conduction edge over the channel's valence edge is 0.53 eV above one group's measured value, and the barrier for holes is 0.34 eV above one group's measured value. This design may miss by another amount.", "quench_ps": 14.1, "partly_crystallised": false, "strongest_bragg_peak_of_the_cations": 0.285, "barriers_ev": {"electrons": 1.128, "holes": 0.864}, "r2scan_gap_at_one_k_point_ev": 2.408, "largest_force_left_ev_angstrom": 0.234, "structure_from_learned_potential": {"lattice_angstrom": [[9.567, 5.524, 0.0], [-9.567, 5.524, 0.0], [0.0, 0.0, 46.324]], "sites_fractional": [["Ga", 0.9977, 0.4991, 0.6045], ["Ga", 0.1604, 0.8286, 0.6058], ["Ga", 0.994, 0.9929, 0.6056], ["Ga", 0.1623, 0.3328, 0.602], ["Ga", 0.3299, 0.6678, 0.6054], ["Ga", 0.3292, 0.1683, 0.6059], ["Ga", 0.5011, 0.501, 0.6054], ["Ga", 0.6616, 0.8339, 0.6056], ["Ga", 0.4957, 0.9984, 0.6065], ["Ga", 0.6628, 0.3306, 0.6041], ["Ga", 0.8331, 0.6654, 0.6037], ["Ga", 0.8316, 0.1685, 0.6063], ["N", 0.1633, 0.6654, 0.5911], ["N", 0.3287, 0.9994, 0.593], ["N", 0.1602, 0.1621, 0.5917], ["N", 0.3346, 0.5021, 0.592], ["N", 0.4957, 0.834, 0.591], ["N", 0.4961, 0.3323, 0.5912], ["N", 0.6661, 0.6687, 0.592], ["N", 0.8303, 0.0009, 0.5928], ["N", 0.6628, 0.1634, 0.5922], ["N", 0.8306, 0.4967, 0.5909], ["N", 0.998, 0.8303, 0.5904], ["N", 0.995, 0.3321, 0.5903], ["Ga", 0.1664, 0.6668, 0.5494], ["Ga", 0.3329, 0.9997, 0.5503], ["Ga", 0.1658, 0.1651, 0.5495], ["Ga", 0.3344, 0.5013, 0.5495], ["Ga", 0.4994, 0.8337, 0.5495], ["Ga", 0.4993, 0.333, 0.5494], ["Ga", 0.6666, 0.6672, 0.5496], ["Ga", 0.8331, 0.0004, 0.5501], ["Ga", 0.6662, 0.1657, 0.5499], ["Ga", 0.8334, 0.4995, 0.5491], ["Ga", 0.0003, 0.8331, 0.549], ["Ga", 0.9986, 0.333, 0.5489], ["N", 0.0, 0.5, 0.5358], ["N", 0.1667, 0.8333, 0.5358], ["N", 0.0, 0.0, 0.5358], ["N", 0.1667, 0.3333, 0.5358], ["N", 0.3333, 0.6667, 0.5358], ["N", 0.3333, 0.1667, 0.5358], ["N", 0.5, 0.5, 0.5358], ["N", 0.6667, 0.8333, 0.5358], ["N", 0.5, 0.0, 0.5358], ["N", 0.6667, 0.3333, 0.5358], ["N", 0.8333, 0.6667, 0.5358], ["N", 0.8333, 0.1667, 0.5358], ["Ga", 0.0, 0.5, 0.4935], ["Ga", 0.1667, 0.8333, 0.4935], ["Ga", 0.0, 0.0, 0.4935], ["Ga", 0.1667, 0.3333, 0.4935], ["Ga", 0.3333, 0.6667, 0.4935], ["Ga", 0.3333, 0.1667, 0.4935], ["Ga", 0.5, 0.5, 0.4935], ["Ga", 0.6667, 0.8333, 0.4935], ["Ga", 0.5, 0.0, 0.4935], ["Ga", 0.6667, 0.3333, 0.4935], ["Ga", 0.8333, 0.6667, 0.4935], ["Ga", 0.8333, 0.1667, 0.4935], ["N", 0.1667, 0.6667, 0.4797], ["N", 0.3333, 1.0, 0.4797], ["N", 0.1667, 0.1667, 0.4797], ["N", 0.3333, 0.5, 0.4797], ["N", 0.5, 0.8333, 0.4797], ["N", 0.5, 0.3333, 0.4797], ["N", 0.6667, 0.6667, 0.4797], ["N", 0.8333, 1.0, 0.4797], ["N", 0.6667, 0.1667, 0.4797], ["N", 0.8333, 0.5, 0.4797], ["N", 0.0, 0.8333, 0.4797], ["N", 1.0, 0.3333, 0.4797], ["Ga", 0.1667, 0.6667, 0.4375], ["Ga", 0.3333, 1.0, 0.4375], ["Ga", 0.1667, 0.1667, 0.4375], ["Ga", 0.3333, 0.5, 0.4375], ["Ga", 0.5, 0.8333, 0.4375], ["Ga", 0.5, 0.3333, 0.4375], ["Ga", 0.6667, 0.6667, 0.4375], ["Ga", 0.8333, 1.0, 0.4375], ["Ga", 0.6667, 0.1667, 0.4375], ["Ga", 0.8333, 0.5, 0.4375], ["Ga", 0.0, 0.8333, 0.4375], ["Ga", 1.0, 0.3333, 0.4375], ["N", 0.0, 0.5, 0.4237], ["N", 0.1667, 0.8333, 0.4237], ["N", 0.0, 0.0, 0.4237], ["N", 0.1667, 0.3333, 0.4237], ["N", 0.3333, 0.6667, 0.4237], ["N", 0.3333, 0.1667, 0.4237], ["N", 0.5, 0.5, 0.4237], ["N", 0.6667, 0.8333, 0.4237], ["N", 0.5, 0.0, 0.4237], ["N", 0.6667, 0.3333, 0.4237], ["N", 0.8333, 0.6667, 0.4237], ["N", 0.8333, 0.1667, 0.4237], ["Ga", 0.0, 0.5, 0.3814], ["Ga", 0.1667, 0.8333, 0.3814], ["Ga", 0.0, 0.0, 0.3814], ["Ga", 0.1667, 0.3333, 0.3814], ["Ga", 0.3333, 0.6667, 0.3814], ["Ga", 0.3333, 0.1667, 0.3814], ["Ga", 0.5, 0.5, 0.3814], ["Ga", 0.6667, 0.8333, 0.3814], ["Ga", 0.5, 0.0, 0.3814], ["Ga", 0.6667, 0.3333, 0.3814], ["Ga", 0.8333, 0.6667, 0.3814], ["Ga", 0.8333, 0.1667, 0.3814], ["N", 0.1667, 0.6667, 0.3676], ["N", 0.3333, 1.0, 0.3676], ["N", 0.1667, 0.1667, 0.3676], ["N", 0.3333, 0.5, 0.3676], ["N", 0.5, 0.8333, 0.3676], ["N", 0.5, 0.3333, 0.3676], ["N", 0.6667, 0.6667, 0.3676], ["N", 0.8333, 1.0, 0.3676], ["N", 0.6667, 0.1667, 0.3676], ["N", 0.8333, 0.5, 0.3676], ["N", 0.0, 0.8333, 0.3676], ["N", 1.0, 0.3333, 0.3676], ["H", 0.3333, 1.0, 0.3456], ["H", 0.1667, 0.1667, 0.3456], ["H", 0.3333, 0.5, 0.3456], ["H", 0.5, 0.8333, 0.3456], ["H", 0.6667, 0.6667, 0.3456], ["H", 0.6667, 0.1667, 0.3456], ["H", 0.8333, 0.5, 0.3456], ["H", 0.0, 0.8333, 0.3456], ["H", 1.0, 0.3333, 0.3456], ["Ga", 0.0016, 0.5031, 0.0007], ["Ga", 0.1714, 0.8358, 0.9997], ["Ga", 0.9993, 0.9961, 0.998], ["Ga", 0.1664, 0.3367, 0.0004], ["Ga", 0.3408, 0.6695, 0.005], ["Ga", 0.333, 0.1688, 0.9999], ["Ga", 0.4986, 0.5049, 0.0006], ["Ga", 0.6701, 0.8372, 0.9996], ["Ga", 0.5013, 0.9994, 0.0007], ["Ga", 0.6666, 0.336, 0.0009], ["Ga", 0.8313, 0.6677, 0.9986], ["Ga", 0.8331, 0.169, 0.9988], ["N", 0.169, 0.6685, 0.014], ["N", 0.3355, 0.0034, 0.014], ["N", 0.1638, 0.1664, 0.0126], ["N", 0.332, 0.4983, 0.016], ["N", 0.5076, 0.8383, 0.016], ["N", 0.5002, 0.3364, 0.0135], ["N", 0.6665, 0.6693, 0.0138], ["N", 0.8383, 0.0057, 0.0131], ["N", 0.6669, 0.1687, 0.0135], ["N", 0.833, 0.5034, 0.0138], ["N", 0.002, 0.8314, 0.0131], ["N", 0.9982, 0.3339, 0.0137], ["Ga", 0.1663, 0.6671, 0.0563], ["Ga", 0.3337, 0.0004, 0.056], ["Ga", 0.1658, 0.1662, 0.0553], ["Ga", 0.3333, 0.4989, 0.0572], ["Ga", 0.5024, 0.8349, 0.0571], ["Ga", 0.5, 0.3337, 0.0559], ["Ga", 0.6668, 0.6673, 0.0558], ["Ga", 0.8345, 0.0011, 0.0554], ["Ga", 0.6671, 0.1668, 0.0559], ["Ga", 0.8332, 0.501, 0.0559], ["Ga", 0.0001, 0.833, 0.0554], ["Ga", 0.9995, 0.3329, 0.0559], ["N", 0.0, 0.5, 0.0699], ["N", 0.1667, 0.8333, 0.0699], ["N", 0.0, 0.0, 0.0699], ["N", 0.1667, 0.3333, 0.0699], ["N", 0.3333, 0.6667, 0.0699], ["N", 0.3333, 0.1667, 0.0699], ["N", 0.5, 0.5, 0.0699], ["N", 0.6667, 0.8333, 0.0699], ["N", 0.5, 0.0, 0.0699], ["N", 0.6667, 0.3333, 0.0699], ["N", 0.8333, 0.6667, 0.0699], ["N", 0.8333, 0.1667, 0.0699], ["Ga", 0.0, 0.5, 0.1121], ["Ga", 0.1667, 0.8333, 0.1121], ["Ga", 0.0, 0.0, 0.1121], ["Ga", 0.1667, 0.3333, 0.1121], ["Ga", 0.3333, 0.6667, 0.1121], ["Ga", 0.3333, 0.1667, 0.1121], ["Ga", 0.5, 0.5, 0.1121], ["Ga", 0.6667, 0.8333, 0.1121], ["Ga", 0.5, 0.0, 0.1121], ["Ga", 0.6667, 0.3333, 0.1121], ["Ga", 0.8333, 0.6667, 0.1121], ["Ga", 0.8333, 0.1667, 0.1121], ["N", 0.1667, 0.6667, 0.1259], ["N", 0.3333, 1.0, 0.1259], ["N", 0.1667, 0.1667, 0.1259], ["N", 0.3333, 0.5, 0.1259], ["N", 0.5, 0.8333, 0.1259], ["N", 0.5, 0.3333, 0.1259], ["N", 0.6667, 0.6667, 0.1259], ["N", 0.8333, 1.0, 0.1259], ["N", 0.6667, 0.1667, 0.1259], ["N", 0.8333, 0.5, 0.1259], ["N", 0.0, 0.8333, 0.1259], ["N", 1.0, 0.3333, 0.1259], ["Ga", 0.1667, 0.6667, 0.1682], ["Ga", 0.3333, 1.0, 0.1682], ["Ga", 0.1667, 0.1667, 0.1682], ["Ga", 0.3333, 0.5, 0.1682], ["Ga", 0.5, 0.8333, 0.1682], ["Ga", 0.5, 0.3333, 0.1682], ["Ga", 0.6667, 0.6667, 0.1682], ["Ga", 0.8333, 1.0, 0.1682], ["Ga", 0.6667, 0.1667, 0.1682], ["Ga", 0.8333, 0.5, 0.1682], ["Ga", 0.0, 0.8333, 0.1682], ["Ga", 1.0, 0.3333, 0.1682], ["N", 0.0, 0.5, 0.182], ["N", 0.1667, 0.8333, 0.182], ["N", 0.0, 0.0, 0.182], ["N", 0.1667, 0.3333, 0.182], ["N", 0.3333, 0.6667, 0.182], ["N", 0.3333, 0.1667, 0.182], ["N", 0.5, 0.5, 0.182], ["N", 0.6667, 0.8333, 0.182], ["N", 0.5, 0.0, 0.182], ["N", 0.6667, 0.3333, 0.182], ["N", 0.8333, 0.6667, 0.182], ["N", 0.8333, 0.1667, 0.182], ["Ga", 0.0, 0.5, 0.2243], ["Ga", 0.1667, 0.8333, 0.2243], ["Ga", 0.0, 0.0, 0.2243], ["Ga", 0.1667, 0.3333, 0.2243], ["Ga", 0.3333, 0.6667, 0.2243], ["Ga", 0.3333, 0.1667, 0.2243], ["Ga", 0.5, 0.5, 0.2243], ["Ga", 0.6667, 0.8333, 0.2243], ["Ga", 0.5, 0.0, 0.2243], ["Ga", 0.6667, 0.3333, 0.2243], ["Ga", 0.8333, 0.6667, 0.2243], ["Ga", 0.8333, 0.1667, 0.2243], ["N", 0.1667, 0.6667, 0.2381], ["N", 0.3333, 1.0, 0.2381], ["N", 0.1667, 0.1667, 0.2381], ["N", 0.3333, 0.5, 0.2381], ["N", 0.5, 0.8333, 0.2381], ["N", 0.5, 0.3333, 0.2381], ["N", 0.6667, 0.6667, 0.2381], ["N", 0.8333, 1.0, 0.2381], ["N", 0.6667, 0.1667, 0.2381], ["N", 0.8333, 0.5, 0.2381], ["N", 0.0, 0.8333, 0.2381], ["N", 1.0, 0.3333, 0.2381], ["H", 0.3333, 1.0, 0.2601], ["H", 0.1667, 0.1667, 0.2601], ["H", 0.3333, 0.5, 0.2601], ["H", 0.5, 0.8333, 0.2601], ["H", 0.6667, 0.6667, 0.2601], ["H", 0.6667, 0.1667, 0.2601], ["H", 0.8333, 0.5, 0.2601], ["H", 0.0, 0.8333, 0.2601], ["H", 1.0, 0.3333, 0.2601], ["O", 0.8229, 0.6943, 0.9015], ["O", 0.4902, 0.6951, 0.6947], ["Ti", 0.2543, 0.5756, 0.7718], ["O", 0.8031, 0.7568, 0.7896], ["O", 0.1622, 0.5067, 0.688], ["Ti", 0.7003, 0.84, 0.707], ["Ti", 0.8228, 0.2599, 0.874], ["O", 0.8159, 0.1882, 0.9579], ["O", 0.7017, 0.4269, 0.6952], ["O", 0.3765, 0.0637, 0.76], ["Ti", 0.8275, 0.821, 0.9372], ["O", 0.3084, 0.8154, 0.6911], ["O", 0.4111, 0.1632, 0.9041], ["O", 0.2752, 0.7355, 0.762], ["Ti", 0.0126, 0.3423, 0.6637], ["Ti", 0.0171, 0.133, 0.8824], ["Tb", 0.1631, 0.0096, 0.8391], ["Tb", 0.6753, 0.1953, 0.6818], ["O", 0.7138, 0.8686, 0.9606], ["O", 0.3184, 0.1772, 0.6457], ["O", 0.3238, 0.6964, 0.6446], ["O", 0.2787, 0.6819, 0.8306], ["O", 0.5978, 0.7702, 0.835], ["O", 0.3316, 0.1753, 0.9602], ["O", 0.8578, 0.9924, 0.7186], ["O", 0.2532, 0.6262, 0.9222], ["Tb", 0.8763, 0.5093, 0.7277], ["O", 0.9723, 0.8086, 0.8534], ["Ti", 0.4539, 0.1166, 0.8696], ["O", 0.6928, 0.4804, 0.7565], ["O", 0.4143, 0.2008, 0.8387], ["O", 0.6175, 0.8306, 0.6439], ["Ti", 0.6761, 0.4938, 0.6621], ["O", 0.429, 0.6286, 0.7897], ["Ti", 0.487, 0.8351, 0.6655], ["O", 0.9589, 0.9268, 0.6429], ["O", 0.9927, 0.9868, 0.9045], ["O", 0.6719, 0.3433, 0.9596], ["O", 0.1372, 0.8121, 0.6459], ["O", 0.8363, 0.1224, 0.8928], ["O", 0.593, 0.9327, 0.7532], ["Tb", 0.007, 0.2094, 0.8077], ["O", 0.1528, 0.9208, 0.7959], ["Ti", 0.8343, 0.3554, 0.9441], ["Tb", 0.65, 0.8333, 0.7862], ["Tb", 0.4919, 0.3421, 0.9357], ["O", 0.3833, 0.6855, 0.9661], ["O", 0.1075, 0.2428, 0.6933], ["O", 0.9101, 0.3122, 0.8387], ["O", 0.1423, 0.8243, 0.9039], ["Ti", 0.9827, 0.7159, 0.885], ["O", 0.0461, 0.9942, 0.7567], ["O", 0.5153, 0.4885, 0.6457], ["Ti", 0.092, 0.3831, 0.7235], ["Ti", 0.1534, 0.6597, 0.6723], ["O", 0.205, 0.1939, 0.8727], ["O", 0.0198, 0.4964, 0.6443], ["O", 0.0855, 0.9602, 0.6937], ["Tb", 0.0375, 0.536, 0.8252], ["O", 0.1927, 0.172, 0.8061], ["O", 0.782, 0.754, 0.6876], ["O", 0.1757, 0.383, 0.9615], ["O", 0.5006, 0.9633, 0.962], ["Tb", 0.4112, 0.9174, 0.7348], ["Ti", 0.3163, 0.5157, 0.9424], ["Tb", 0.6638, 0.9904, 0.9287], ["Ti", 0.9885, 0.823, 0.7747], ["O", 0.7007, 0.2493, 0.7336], ["O", 0.44, 0.8883, 0.9103], ["O", 0.0398, 0.5996, 0.8694], ["O", 0.6596, 0.3369, 0.644], ["O", 0.8045, 0.6779, 0.9594], ["O", 0.1256, 0.4407, 0.7972], ["O", 0.3704, 0.5964, 0.8722], ["Ti", 0.0716, 0.0936, 0.7193], ["O", 0.0058, 0.66, 0.6894], ["O", 0.4676, 0.4327, 0.7066], ["O", 0.4639, 0.1165, 0.7011], ["O", 0.4694, 0.4982, 0.9613], ["O", 0.8246, 0.3687, 0.9051], ["O", 0.3566, 0.415, 0.9122], ["Ti", 0.242, 0.1024, 0.7705], ["O", 0.9776, 0.7198, 0.7465], ["O", 0.0934, 0.339, 0.8832], ["O", 0.1549, 0.339, 0.6414], ["O", 0.9026, 0.5838, 0.8007], ["Tb", 0.2755, 0.7358, 0.879], ["O", 0.6352, 0.7172, 0.7396], ["Ti", 0.4704, 0.5789, 0.7236], ["O", 0.9528, 0.0479, 0.8473], ["Tb", 0.2947, 0.0018, 0.672], ["O", 0.707, 0.8412, 0.9077], ["O", 0.3171, 0.9475, 0.8591], ["O", 0.4885, 0.9987, 0.6472], ["Tb", 0.7799, 0.8251, 0.8664], ["O", 0.8472, 0.2056, 0.6461], ["Tb", 0.1856, 0.008, 0.9307], ["Ti", 0.3408, 0.8049, 0.9436], ["O", 0.9758, 0.4966, 0.9613], ["O", 0.2891, 0.4949, 0.7386], ["O", 0.4064, 0.2992, 0.7762], ["Tb", 0.3128, 0.3418, 0.6699], ["O", 0.0466, 0.4825, 0.7461], ["O", 0.3346, 0.4242, 0.8353], ["O", 0.2125, 0.8501, 0.9598], ["O", 0.6373, 0.1622, 0.8666], ["Tb", 0.7917, 0.1242, 0.7455], ["Ti", 0.4102, 0.3304, 0.8147], ["Ti", 0.7365, 0.5614, 0.7911], ["O", 0.2541, 0.175, 0.7306], ["Tb", 0.5159, 0.2818, 0.7354], ["O", 0.0321, 0.228, 0.747], ["Ti", 0.9557, 0.8096, 0.6698], ["Ti", 0.4102, 0.6291, 0.8321], ["O", 0.9976, 0.9597, 0.9585], ["Ti", 0.2731, 0.3958, 0.8767], ["O", 0.9127, 0.3127, 0.6996], ["O", 0.8163, 0.0603, 0.7891], ["O", 0.8294, 0.6355, 0.6436], ["O", 0.5942, 0.4747, 0.817], ["O", 0.6216, 0.965, 0.6944]]}, "structure_after_r2scan": {"lattice_angstrom": [[9.567, 5.524, 0.0], [-9.567, 5.524, 0.0], [0.0, 0.0, 46.324]], "sites_fractional": [["Ga", 0.0012, 0.4993, 0.6054], ["Ga", 0.164, 0.8286, 0.6043], ["Ga", 0.9959, 0.9924, 0.6063], ["Ga", 0.1645, 0.333, 0.6035], ["Ga", 0.3322, 0.6677, 0.605], ["Ga", 0.3306, 0.1672, 0.6046], ["Ga", 0.5018, 0.5001, 0.6056], ["Ga", 0.6639, 0.8334, 0.6049], ["Ga", 0.4985, 0.999, 0.6059], ["Ga", 0.6637, 0.3319, 0.6046], ["Ga", 0.8332, 0.665, 0.6055], ["Ga", 0.8355, 0.1703, 0.6071], ["N", 0.1654, 0.6637, 0.5907], ["N", 0.3319, 0.9997, 0.592], ["N", 0.1608, 0.1625, 0.5918], ["N", 0.3354, 0.5012, 0.5921], ["N", 0.4976, 0.834, 0.5907], ["N", 0.4982, 0.3326, 0.591], ["N", 0.6675, 0.6675, 0.592], ["N", 0.8327, 0.002, 0.593], ["N", 0.6667, 0.1658, 0.5926], ["N", 0.8333, 0.4981, 0.592], ["N", 0.9978, 0.8287, 0.5909], ["N", 0.9984, 0.333, 0.5909], ["Ga", 0.1665, 0.6661, 0.5493], ["Ga", 0.3335, 0.9999, 0.5498], ["Ga", 0.1654, 0.1655, 0.5497], ["Ga", 0.3342, 0.5008, 0.5497], ["Ga", 0.4995, 0.8336, 0.5494], ["Ga", 0.4998, 0.3333, 0.5493], ["Ga", 0.667, 0.6669, 0.5498], ["Ga", 0.8336, 0.0009, 0.5503], ["Ga", 0.6669, 0.1662, 0.5501], ["Ga", 0.8339, 0.5001, 0.5498], ["Ga", 0.9996, 0.8327, 0.5494], ["Ga", 0.9993, 0.3333, 0.5494], ["N", 0.0, 0.5, 0.5358], ["N", 0.1667, 0.8333, 0.5358], ["N", 0.0, 0.0, 0.5358], ["N", 0.1667, 0.3333, 0.5358], ["N", 0.3333, 0.6667, 0.5358], ["N", 0.3333, 0.1667, 0.5358], ["N", 0.5, 0.5, 0.5358], ["N", 0.6667, 0.8333, 0.5358], ["N", 0.5, 0.0, 0.5358], ["N", 0.6667, 0.3333, 0.5358], ["N", 0.8333, 0.6667, 0.5358], ["N", 0.8333, 0.1667, 0.5358], ["Ga", 0.0, 0.5, 0.4935], ["Ga", 0.1667, 0.8333, 0.4935], ["Ga", 0.0, 0.0, 0.4935], ["Ga", 0.1667, 0.3333, 0.4935], ["Ga", 0.3333, 0.6667, 0.4935], ["Ga", 0.3333, 0.1667, 0.4935], ["Ga", 0.5, 0.5, 0.4935], ["Ga", 0.6667, 0.8333, 0.4935], ["Ga", 0.5, 0.0, 0.4935], ["Ga", 0.6667, 0.3333, 0.4935], ["Ga", 0.8333, 0.6667, 0.4935], ["Ga", 0.8333, 0.1667, 0.4935], ["N", 0.1667, 0.6667, 0.4797], ["N", 0.3333, 1.0, 0.4797], ["N", 0.1667, 0.1667, 0.4797], ["N", 0.3333, 0.5, 0.4797], ["N", 0.5, 0.8333, 0.4797], ["N", 0.5, 0.3333, 0.4797], ["N", 0.6667, 0.6667, 0.4797], ["N", 0.8333, 1.0, 0.4797], ["N", 0.6667, 0.1667, 0.4797], ["N", 0.8333, 0.5, 0.4797], ["N", 0.0, 0.8333, 0.4797], ["N", 1.0, 0.3333, 0.4797], ["Ga", 0.1667, 0.6667, 0.4375], ["Ga", 0.3333, 1.0, 0.4375], ["Ga", 0.1667, 0.1667, 0.4375], ["Ga", 0.3333, 0.5, 0.4375], ["Ga", 0.5, 0.8333, 0.4375], ["Ga", 0.5, 0.3333, 0.4375], ["Ga", 0.6667, 0.6667, 0.4375], ["Ga", 0.8333, 1.0, 0.4375], ["Ga", 0.6667, 0.1667, 0.4375], ["Ga", 0.8333, 0.5, 0.4375], ["Ga", 0.0, 0.8333, 0.4375], ["Ga", 1.0, 0.3333, 0.4375], ["N", 0.0, 0.5, 0.4237], ["N", 0.1667, 0.8333, 0.4237], ["N", 0.0, 0.0, 0.4237], ["N", 0.1667, 0.3333, 0.4237], ["N", 0.3333, 0.6667, 0.4237], ["N", 0.3333, 0.1667, 0.4237], ["N", 0.5, 0.5, 0.4237], ["N", 0.6667, 0.8333, 0.4237], ["N", 0.5, 0.0, 0.4237], ["N", 0.6667, 0.3333, 0.4237], ["N", 0.8333, 0.6667, 0.4237], ["N", 0.8333, 0.1667, 0.4237], ["Ga", 0.0, 0.5, 0.3814], ["Ga", 0.1667, 0.8333, 0.3814], ["Ga", 0.0, 0.0, 0.3814], ["Ga", 0.1667, 0.3333, 0.3814], ["Ga", 0.3333, 0.6667, 0.3814], ["Ga", 0.3333, 0.1667, 0.3814], ["Ga", 0.5, 0.5, 0.3814], ["Ga", 0.6667, 0.8333, 0.3814], ["Ga", 0.5, 0.0, 0.3814], ["Ga", 0.6667, 0.3333, 0.3814], ["Ga", 0.8333, 0.6667, 0.3814], ["Ga", 0.8333, 0.1667, 0.3814], ["N", 0.1667, 0.6667, 0.3676], ["N", 0.3333, 1.0, 0.3676], ["N", 0.1667, 0.1667, 0.3676], ["N", 0.3333, 0.5, 0.3676], ["N", 0.5, 0.8333, 0.3676], ["N", 0.5, 0.3333, 0.3676], ["N", 0.6667, 0.6667, 0.3676], ["N", 0.8333, 1.0, 0.3676], ["N", 0.6667, 0.1667, 0.3676], ["N", 0.8333, 0.5, 0.3676], ["N", 0.0, 0.8333, 0.3676], ["N", 1.0, 0.3333, 0.3676], ["H", 0.3333, 1.0, 0.3456], ["H", 0.1667, 0.1667, 0.3456], ["H", 0.3333, 0.5, 0.3456], ["H", 0.5, 0.8333, 0.3456], ["H", 0.6667, 0.6667, 0.3456], ["H", 0.6667, 0.1667, 0.3456], ["H", 0.8333, 0.5, 0.3456], ["H", 0.0, 0.8333, 0.3456], ["H", 1.0, 0.3333, 0.3456], ["Ga", 0.0038, 0.5046, 0.001], ["Ga", 0.1739, 0.8367, 0.9995], ["Ga", 0.0007, 0.9963, 0.9977], ["Ga", 0.1686, 0.3384, 0.9998], ["Ga", 0.3419, 0.6702, 0.0053], ["Ga", 0.3364, 0.1707, 0.0], ["Ga", 0.5006, 0.5062, 0.0012], ["Ga", 0.67, 0.8372, 0.0002], ["Ga", 0.5034, 0.0002, 0.0008], ["Ga", 0.6701, 0.3369, 0.0008], ["Ga", 0.8314, 0.667, 0.9996], ["Ga", 0.8357, 0.1703, 0.9991], ["N", 0.171, 0.6699, 0.0142], ["N", 0.3376, 0.0046, 0.014], ["N", 0.1656, 0.1673, 0.0121], ["N", 0.3331, 0.4988, 0.0161], ["N", 0.5083, 0.839, 0.0163], ["N", 0.5037, 0.3379, 0.0136], ["N", 0.6679, 0.6706, 0.0145], ["N", 0.8404, 0.0063, 0.013], ["N", 0.6695, 0.1696, 0.0136], ["N", 0.8354, 0.5037, 0.0142], ["N", 0.0037, 0.8324, 0.0129], ["N", 0.001, 0.3355, 0.0137], ["Ga", 0.1664, 0.6673, 0.0564], ["Ga", 0.334, 0.0006, 0.0559], ["Ga", 0.1658, 0.1663, 0.0551], ["Ga", 0.3331, 0.4988, 0.0572], ["Ga", 0.5024, 0.835, 0.0573], ["Ga", 0.5005, 0.3339, 0.0559], ["Ga", 0.6668, 0.6674, 0.0561], ["Ga", 0.8348, 0.0013, 0.0554], ["Ga", 0.6672, 0.1669, 0.0559], ["Ga", 0.8333, 0.5009, 0.0561], ["Ga", 0.0004, 0.8332, 0.0553], ["Ga", 1.0, 0.3332, 0.0558], ["N", 0.0, 0.5, 0.0699], ["N", 0.1667, 0.8333, 0.0699], ["N", 0.0, 0.0, 0.0699], ["N", 0.1667, 0.3333, 0.0699], ["N", 0.3333, 0.6667, 0.0699], ["N", 0.3333, 0.1667, 0.0699], ["N", 0.5, 0.5, 0.0699], ["N", 0.6667, 0.8333, 0.0699], ["N", 0.5, 0.0, 0.0699], ["N", 0.6667, 0.3333, 0.0699], ["N", 0.8333, 0.6667, 0.0699], ["N", 0.8333, 0.1667, 0.0699], ["Ga", 0.0, 0.5, 0.1121], ["Ga", 0.1667, 0.8333, 0.1121], ["Ga", 0.0, 0.0, 0.1121], ["Ga", 0.1667, 0.3333, 0.1121], ["Ga", 0.3333, 0.6667, 0.1121], ["Ga", 0.3333, 0.1667, 0.1121], ["Ga", 0.5, 0.5, 0.1121], ["Ga", 0.6667, 0.8333, 0.1121], ["Ga", 0.5, 0.0, 0.1121], ["Ga", 0.6667, 0.3333, 0.1121], ["Ga", 0.8333, 0.6667, 0.1121], ["Ga", 0.8333, 0.1667, 0.1121], ["N", 0.1667, 0.6667, 0.1259], ["N", 0.3333, 1.0, 0.1259], ["N", 0.1667, 0.1667, 0.1259], ["N", 0.3333, 0.5, 0.1259], ["N", 0.5, 0.8333, 0.1259], ["N", 0.5, 0.3333, 0.1259], ["N", 0.6667, 0.6667, 0.1259], ["N", 0.8333, 1.0, 0.1259], ["N", 0.6667, 0.1667, 0.1259], ["N", 0.8333, 0.5, 0.1259], ["N", 0.0, 0.8333, 0.1259], ["N", 1.0, 0.3333, 0.1259], ["Ga", 0.1667, 0.6667, 0.1682], ["Ga", 0.3333, 1.0, 0.1682], ["Ga", 0.1667, 0.1667, 0.1682], ["Ga", 0.3333, 0.5, 0.1682], ["Ga", 0.5, 0.8333, 0.1682], ["Ga", 0.5, 0.3333, 0.1682], ["Ga", 0.6667, 0.6667, 0.1682], ["Ga", 0.8333, 1.0, 0.1682], ["Ga", 0.6667, 0.1667, 0.1682], ["Ga", 0.8333, 0.5, 0.1682], ["Ga", 0.0, 0.8333, 0.1682], ["Ga", 1.0, 0.3333, 0.1682], ["N", 0.0, 0.5, 0.182], ["N", 0.1667, 0.8333, 0.182], ["N", 0.0, 0.0, 0.182], ["N", 0.1667, 0.3333, 0.182], ["N", 0.3333, 0.6667, 0.182], ["N", 0.3333, 0.1667, 0.182], ["N", 0.5, 0.5, 0.182], ["N", 0.6667, 0.8333, 0.182], ["N", 0.5, 0.0, 0.182], ["N", 0.6667, 0.3333, 0.182], ["N", 0.8333, 0.6667, 0.182], ["N", 0.8333, 0.1667, 0.182], ["Ga", 0.0, 0.5, 0.2243], ["Ga", 0.1667, 0.8333, 0.2243], ["Ga", 0.0, 0.0, 0.2243], ["Ga", 0.1667, 0.3333, 0.2243], ["Ga", 0.3333, 0.6667, 0.2243], ["Ga", 0.3333, 0.1667, 0.2243], ["Ga", 0.5, 0.5, 0.2243], ["Ga", 0.6667, 0.8333, 0.2243], ["Ga", 0.5, 0.0, 0.2243], ["Ga", 0.6667, 0.3333, 0.2243], ["Ga", 0.8333, 0.6667, 0.2243], ["Ga", 0.8333, 0.1667, 0.2243], ["N", 0.1667, 0.6667, 0.2381], ["N", 0.3333, 1.0, 0.2381], ["N", 0.1667, 0.1667, 0.2381], ["N", 0.3333, 0.5, 0.2381], ["N", 0.5, 0.8333, 0.2381], ["N", 0.5, 0.3333, 0.2381], ["N", 0.6667, 0.6667, 0.2381], ["N", 0.8333, 1.0, 0.2381], ["N", 0.6667, 0.1667, 0.2381], ["N", 0.8333, 0.5, 0.2381], ["N", 0.0, 0.8333, 0.2381], ["N", 1.0, 0.3333, 0.2381], ["H", 0.3333, 1.0, 0.2601], ["H", 0.1667, 0.1667, 0.2601], ["H", 0.3333, 0.5, 0.2601], ["H", 0.5, 0.8333, 0.2601], ["H", 0.6667, 0.6667, 0.2601], ["H", 0.6667, 0.1667, 0.2601], ["H", 0.8333, 0.5, 0.2601], ["H", 0.0, 0.8333, 0.2601], ["H", 1.0, 0.3333, 0.2601], ["O", 0.8594, 0.7234, 0.9038], ["O", 0.5068, 0.7114, 0.6955], ["Ti", 0.3002, 0.6, 0.7728], ["O", 0.834, 0.7636, 0.7853], ["O", 0.1594, 0.5187, 0.6907], ["Ti", 0.7057, 0.8665, 0.7118], ["Ti", 0.8399, 0.2655, 0.8725], ["O", 0.825, 0.1916, 0.9583], ["O", 0.7225, 0.4249, 0.696], ["O", 0.396, 0.0743, 0.7581], ["Ti", 0.828, 0.8141, 0.9393], ["O", 0.3224, 0.8213, 0.6906], ["O", 0.4247, 0.1721, 0.9038], ["O", 0.3239, 0.7573, 0.7601], ["Ti", 0.0217, 0.3458, 0.6663], ["Ti", 0.0593, 0.1699, 0.8787], ["Tb", 0.1915, 0.0311, 0.8387], ["Tb", 0.6844, 0.2, 0.6806], ["O", 0.7102, 0.8644, 0.9614], ["O", 0.3179, 0.1705, 0.6441], ["O", 0.3298, 0.6934, 0.6446], ["O", 0.3114, 0.6983, 0.8307], ["O", 0.6426, 0.7961, 0.8348], ["O", 0.3415, 0.1808, 0.9604], ["O", 0.8794, 0.0146, 0.7183], ["O", 0.2671, 0.6324, 0.9215], ["Tb", 0.9183, 0.5367, 0.7237], ["O", 0.9985, 0.8286, 0.8534], ["Ti", 0.4744, 0.1288, 0.8696], ["O", 0.74, 0.481, 0.7558], ["O", 0.4456, 0.2159, 0.838], ["O", 0.6237, 0.8286, 0.6431], ["Ti", 0.668, 0.489, 0.6647], ["O", 0.4687, 0.6501, 0.7907], ["Ti", 0.4956, 0.837, 0.6641], ["O", 0.9656, 0.9324, 0.6438], ["O", 0.0431, 0.0289, 0.9003], ["O", 0.6816, 0.3448, 0.9598], ["O", 0.1548, 0.8107, 0.6437], ["O", 0.8647, 0.1299, 0.8885], ["O", 0.6394, 0.9278, 0.7461], ["Tb", 0.0406, 0.2266, 0.804], ["O", 0.1855, 0.9407, 0.7961], ["Ti", 0.8449, 0.3589, 0.9442], ["Tb", 0.689, 0.8441, 0.7854], ["Tb", 0.5038, 0.3491, 0.9361], ["O", 0.3841, 0.6857, 0.9666], ["O", 0.1188, 0.2595, 0.6957], ["O", 0.9328, 0.3258, 0.8379], ["O", 0.1672, 0.8357, 0.9036], ["Ti", 0.0076, 0.7323, 0.8843], ["O", 0.0713, 0.0046, 0.757], ["O", 0.5102, 0.4839, 0.6454], ["Ti", 0.1193, 0.3968, 0.726], ["Ti", 0.1676, 0.6704, 0.6701], ["O", 0.2467, 0.2312, 0.8686], ["O", 0.0299, 0.5001, 0.6452], ["O", 0.0967, 0.9747, 0.6943], ["Tb", 0.0689, 0.5505, 0.8246], ["O", 0.2305, 0.1967, 0.805], ["O", 0.7949, 0.7737, 0.6921], ["O", 0.1812, 0.3814, 0.9607], ["O", 0.5077, 0.9664, 0.9623], ["Tb", 0.4567, 0.9487, 0.7312], ["Ti", 0.3234, 0.5187, 0.9424], ["Tb", 0.6759, 0.9978, 0.9289], ["Ti", 0.0269, 0.8286, 0.7748], ["O", 0.6684, 0.1957, 0.7323], ["O", 0.4572, 0.894, 0.911], ["O", 0.061, 0.613, 0.8689], ["O", 0.6566, 0.3398, 0.6447], ["O", 0.7969, 0.6661, 0.9606], ["O", 0.1652, 0.4615, 0.7973], ["O", 0.4147, 0.6259, 0.8727], ["Ti", 0.0877, 0.0989, 0.7206], ["O", 0.0196, 0.6852, 0.687], ["O", 0.504, 0.4484, 0.7014], ["O", 0.4676, 0.1303, 0.6978], ["O", 0.4735, 0.5013, 0.9621], ["O", 0.8398, 0.3666, 0.905], ["O", 0.3785, 0.4309, 0.9123], ["Ti", 0.2704, 0.1203, 0.7692], ["O", 0.0345, 0.7421, 0.7451], ["O", 0.1329, 0.3726, 0.8809], ["O", 0.1628, 0.341, 0.6432], ["O", 0.9523, 0.6232, 0.7995], ["Tb", 0.2984, 0.7482, 0.8785], ["O", 0.6451, 0.7056, 0.7403], ["Ti", 0.4924, 0.5858, 0.721], ["O", 0.9963, 0.0753, 0.8441], ["Tb", 0.2944, 0.9979, 0.671], ["O", 0.7326, 0.8568, 0.909], ["O", 0.3389, 0.9612, 0.8592], ["O", 0.4953, 0.9981, 0.6463], ["Tb", 0.8235, 0.8689, 0.8675], ["O", 0.8587, 0.2136, 0.6468], ["Tb", 0.1973, 0.0146, 0.9303], ["Ti", 0.3491, 0.8083, 0.9435], ["O", 0.985, 0.5006, 0.9615], ["O", 0.3155, 0.5046, 0.7392], ["O", 0.4428, 0.3171, 0.7753], ["Tb", 0.3177, 0.3278, 0.6708], ["O", 0.0539, 0.4802, 0.7481], ["O", 0.3891, 0.4578, 0.8349], ["O", 0.2187, 0.8517, 0.9601], ["O", 0.6533, 0.1603, 0.8674], ["Tb", 0.8238, 0.148, 0.7455], ["Ti", 0.4466, 0.3483, 0.8138], ["Ti", 0.7754, 0.5717, 0.7892], ["O", 0.2768, 0.1958, 0.7299], ["Tb", 0.5398, 0.2948, 0.7335], ["O", 0.0612, 0.2425, 0.7505], ["Ti", 0.9476, 0.8127, 0.6719], ["Ti", 0.4537, 0.6572, 0.833], ["O", 0.9974, 0.9557, 0.9576], ["Ti", 0.3126, 0.4244, 0.8754], ["O", 0.9173, 0.3138, 0.702], ["O", 0.8346, 0.0738, 0.789], ["O", 0.8168, 0.6376, 0.6459], ["O", 0.6375, 0.4828, 0.8156], ["O", 0.6298, 0.9725, 0.6926]]}, "definitions": "The barrier for holes is the channel's valence edge less the insulator's, and that for electrons is the insulator's conduction edge less the channel's. By our own rule, the glass's valence edge passes over one filled level for every 20 anions, which in oxides usually puts it 0.2 to 0.7 eV under the highest, and with nitrogen can put it further. Its conduction edge passes over up to as many empty levels that are spread over fewer than ten atoms.", "run_times": ["r²SCAN and HSE06 on the channel's crystal in our DFT code (4 atoms): 11 s on 16 vCPUs (Intel Xeon).", "melt, quench and vibrations of the glass with PET-MAD, 6 runs (98 atoms): 2,085 to 2,365 s each on 4 vCPUs (AMD EPYC).", "r²SCAN relaxation of the glass in our DFT code, 6 runs (98 atoms): 110 to 521 s each on 16 vCPUs (AMD EPYC, Intel Xeon).", "levels of the glass in our DFT code, once with HSE06 and twice with dielectric-dependent PBE0, 6 runs (98 atoms): 219 to 518 s each on 16 vCPUs (AMD EPYC, Intel Xeon).", "melt and quench of the insulator on the channel with PET-MAD, 10 runs (289 atoms): 885 to 2,117 s each on 16 vCPUs (AMD EPYC, Intel Xeon).", "r²SCAN relaxation of the stack in our DFT code, 10 runs (379 atoms): 590 to 1,278 s each on 16 vCPUs (AMD EPYC, Intel Xeon)."]}